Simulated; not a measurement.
{"formula": "ZnPo", "space_group": "F-43m", "property": "Seebeck coefficient against doping and temperature", "of": {"carriers": "holes"}, "method": {"name": "Boltzmann equation at a constant relaxation time, on HSE06's bands with spin–orbit coupling, as our own script fitted them to its levels and r²SCAN's", "program": "The DFT code and BoltzTraP2 26.3.1", "known_error": "In our tests on five undoped semimetals at 300 K, it had the wrong sign in two, and missed the measured coefficients by 8 to 79 μV/K, while it gave another, Fe₂VAl, a false gap of about 1 eV. In later tests with the DFT code on ScAs and WSi₂, whose bands overlap by over 1 eV, it had the right signs, and missed their small coefficients by up to 7 μV/K. In our tests on 16 doped crystals with gaps under 1 eV in r²SCAN, it missed 66 measured coefficients by 20 μV/K in the median, and nine in ten by under 70."}, "notes": ["BoltzTraP2 interpolated the bands from 80 k-points that symmetry leaves distinct, and misses further points near the edges by about 1 meV.", "The undoped values hang on the gap, and the coefficient above all on the assumption that electrons and holes have the same relaxation time.", "Each mass is that of one parabolic band with as many holes and the same conductivity or Seebeck coefficient. Those are of the holes alone, and count the undoped crystal's own among them.", "While one sign of carrier conducts, the coefficient depends on how the relaxation time changes with energy, and not on its length. The second set of values has scattering in proportion to the density of states, which in doped crystals missed measurements by more, nearly always falling short, and sometimes had the wrong sign.", "Doping only moves the Fermi level in the static crystal's bands, which is crude at 10²¹ per cm³. Phonon drag and polarons are left out, and whether the crystal can be so doped or so heated isn't calculated.", "The remaining notes are on the crystal's structure and ground state.", "Nearly all the compounds of Po from which the hull is built are copies of like elements' compounds, so a missing competing phase is likelier than usual.", "Without spin–orbit coupling, the gap in r²SCAN+rVV10 of a compound of Pb, Bi or Po can be far wider than the real one, as it is in PbTe and Bi₂Te₃.", "With spin–orbit coupling a gap in r²SCAN+rVV10 is usually too narrow, so it needn't be nearer the real one than the gap without."], "caution": "Some of these results are doubtful; see the notes after them.", "structure": {"cell": {"a": 6.288}, "sites": [["Zn", "4a", 0, 0, 0], ["Po", "4c", 0.25, 0.25, 0.25]], "relaxed_in": "r²SCAN+rVV10", "starting_structure": "a measured one from the Crystallography Open Database"}, "values": {"net_doping_per_cm3": [1e+18, 1e+19, 1e+20, 1e+21], "seebeck_coefficient_microvolt_per_K": {"300 K": [-19, 175, 73, null], "600 K": [-49, 106, 129, null], "900 K": [-51, 36, 164, null]}, "seebeck_coefficient_with_scattering_by_density_of_states_microvolt_per_K": {"300 K": [-89, -153, 39, null], "600 K": [-65, -108, -20, null], "900 K": [-56, -81, -91, null]}, "conductivity_over_relaxation_time_1e18_per_ohm_m_s": {"300 K": [0.39, 0.72, 6.2, null], "600 K": [1.2, 1.1, 6.1, null], "900 K": [2.1, 1.9, 6.1, null]}, "undoped_seebeck_coefficient_microvolt_per_K": {"300 K": -69, "600 K": -64, "900 K": -59}, "undoped_seebeck_coefficient_with_scattering_by_density_of_states_microvolt_per_K": {"300 K": -67, "600 K": -58, "900 K": -53}, "undoped_conductivity_over_relaxation_time_1e18_per_ohm_m_s": {"300 K": 0.47, "600 K": 1.2, "900 K": 2.2}, "undoped_carriers_of_each_sign_per_cm3": {"300 K": 6.8e+17, "600 K": 2.4e+18, "900 K": 5.2e+18}, "fermi_level_below_the_valence_band_top_eV": {"300 K": [-0.05, 0.01, 0.14, null], "600 K": [-0.11, -0.04, 0.12, null], "900 K": [-0.17, -0.1, 0.1, null]}, "conductivity_mass_in_electron_masses": {"300 K": [0.43, 0.43, 0.45, null], "600 K": [0.45, 0.45, 0.47, null], "900 K": [0.46, 0.46, 0.48, null]}, "seebeck_mass_in_electron_masses": {"300 K": [0.52, 0.52, 0.54, null], "600 K": [0.53, 0.53, 0.55, null], "900 K": [0.55, 0.55, 0.57, null]}, "highest_power_factor_over_relaxation_time_1e10_W_per_m_K2_s": {"300 K": 3.6, "600 K": 10, "900 K": 20}, "doping_at_that_power_factor_per_cm3": {"300 K": 4e+19, "600 K": 1e+20, "900 K": 4e+20}, "seebeck_coefficient_at_that_power_factor_microvolt_per_K": {"300 K": 115, "600 K": 114, "900 K": 94}, "with_a_coefficient_of_at_least_100_microvolt_per_K": {"highest_power_factor_over_relaxation_time_1e10_W_per_m_K2_s": {"900 K": 20}, "doping_at_that_power_factor_per_cm3": {"900 K": 4e+20}, "seebeck_coefficient_at_that_power_factor_microvolt_per_K": {"900 K": 101}}, "gap_of_these_bands_eV": 0.0}, "ground_state": {"method": "r²SCAN+rVV10", "program": "dft", "energy_above_hull_meV_per_atom": 0, "magnetic_order": "none"}, "notes_on_the_results": {"notes": ["The bands are r²SCAN's, corrected by a fit to HSE06's own levels at 58 k-points. Near the edges the fit misses a point that is left out of it by about 3 meV, on average.", "The bands have next to no gap or overlap, against next to no gap or overlap in r²SCAN with spin–orbit coupling. A narrow gap or an overlap can change much with the method, and these results with it.", "Within 0.3 eV of their top, the valence bands have maxima at Γ (one valley).", "The undoped crystal's own electrons and holes change the coefficient by 10 μV/K or more up to 10¹⁹ per cm³ at 300 K, up to 10¹⁹ at 600 K and up to 10²⁰ at 900 K, and the second set's often at heavier doping and lower temperature too. Those values, of which some even have their sign reversed, hang on the gap, and on giving electrons and holes the same relaxation time.", "A null Seebeck coefficient at one doping is where the Fermi level would lie over 0.5 eV beyond the gap, which wasn't calculated.", "The highest power factor is sought among the dopings of 10¹⁷ to 10²¹ per cm³ that give the coefficient the carriers' own sign, and leave the Fermi level within 0.5 eV of the gap. At 900 K its coefficient is under 100 μV/K in size, so the carriers' own conduction of heat would leave a poor thermoelectric."]}, "run_times": {"this_property": ["r²SCAN single point, 2 runs (2 atoms): 1 s (5×5×5 k-mesh) and 3 s (9×9×9 k-mesh) on 4 vCPUs (AMD EPYC).", "r²SCAN single point with band energies, 3 runs (2 atoms, 7×7×7 k-mesh): from 2 s to 3 s (both of those: bands at 2 k-points) on 4 vCPUs (AMD EPYC), summing to 8 s.", "r²SCAN+SOC single point with band energies, 5 runs (2 atoms, 7×7×7 k-mesh): from 9 s (bands at 7 k-points) to 20 s (bands at 35 k-points) on 4 vCPUs, summing to 65 s.", "Gaussian-process model of a hybrid's correction to the bands, 3 runs: 1 to 2 s each on 4 vCPUs (AMD EPYC), summing to 5 s.", "HSE06+SOC single point with band energies, 2 runs (2 atoms, 5×5×5 k-mesh, light settings): 2.6 min (bands at 20 k-points) and 4.0 min (bands at 28 k-points) on 16 vCPUs (AMD EPYC).", "BoltzTraP2, band interpolation and Boltzmann transport (2 atoms, 6 bands, 80 irreducible k-points): 17 s on 4 vCPUs (AMD EPYC).", "BoltzTraP2, band interpolation and search for valleys (2 atoms, 6 bands, 80 irreducible k-points): 29 s on 4 vCPUs (AMD EPYC).", "Together these used 1.9 vCPU-hours."]}}